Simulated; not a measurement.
{"formula": "Ag2CdGaF8", "space_group": "P2/m", "property": "band gap", "method": {"name": "HSE06, without phonons or spin–orbit coupling", "program": "dft", "known_error": "We have no test on such magnets, and in our tests on 44 magnetic insulators of 3d metals HSE06 missed the measured gap by 0.7 eV on average."}, "notes": ["The least direct gap is taken within one spin.", "HSE06's band edges were sought on its k-mesh, at points where the ground state's bands lie at or near their edges, and where its own levels pointed to a narrower gap. So a place that symmetry doesn't fix is usually taken from those bands, and is only rough.", "Coordinates of k are in the reciprocal axes of the conventional cell.", "The remaining notes are on the crystal's structure and ground state.", "r²SCAN can choose the wrong magnetic order, or give one to a crystal that really has none."], "caution": "The crystal's structure or ground state is in some doubt; see the notes after the results.", "values": {"band_gap_eV": 0.83, "gap_type": "indirect", "valence_top_at": "zone-boundary point k = (0, 0, 0.5)", "conduction_bottom_at": "zone-boundary point k = (0, 0.5, 0.5)", "least_direct_gap_eV": 0.97, "least_direct_gap_at": "near k = (0.06, 0.3, 0.4)", "sizes_of_the_largest_moments_within_atomic_spheres_μB": {"Ag": 0.34, "F": 0.11}}, "structure": {"cell": {"a": 5.026, "b": 6.653, "c": 5.163, "beta": 94.14}, "sites": [["Ag", "2i", 0, 0.2639, 0], ["Cd", "1g", 0.5, 0, 0.5], ["Ga", "1h", 0.5, 0.5, 0.5], ["F", "2m", 0.1506, 0, 0.2238], ["F", "2n", 0.185, 0.5, 0.2705], ["F", "4o", 0.3619, 0.2877, 0.6969]], "relaxed_in": "r²SCAN", "starting_structure": "a calculated one from the Alexandria database"}, "ground_state": {"method": "r²SCAN", "program": "dft", "energy_above_hull_meV_per_atom": 41, "band_gap_eV": 0.35, "magnetic_order": "ferromagnetic", "kind_of_order_is_decided_in_this_method": false}, "notes_on_the_results": {"notes": ["Both edges belong to the minority spin.", "The remaining notes are on the crystal's structure and ground state.", "The magnetic order is undecided, since the lowest states are too close to rank with confidence.", "The gap depends on the order: in r²SCAN and on the same k-points, another state, with opposed spins and no net moment, has a gap that is 0.08 eV wider."]}, "run_times": {"this_property": ["HSE06 single point with band energies, 2 runs (12 atoms, 48 k-points, bands at 9 k-points, spin-polarised): 39 to 47 s each on 16 vCPUs (Intel Xeon).", "PBEsol+U single point, 2 runs (12 atoms, 20 k-points, spin-polarised): 6 to 7 s each on 4 vCPUs (Intel Xeon).", "PBEsol+U search for the lowest filling of the orbitals (12 atoms, 20 k-points, spin-polarised, light settings): 30 s on 4 vCPUs (Intel Xeon).", "Together these used 26 vCPU-minutes."]}}